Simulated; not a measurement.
{"formula": "BeS", "space_group": "F-43m", "property": "quasiparticle band gap", "method": {"name": "G₀W₀ from r²SCAN, without phonons or spin–orbit coupling", "program": "dft", "known_error": "In our tests on 44 semiconductors without heavy atoms, none an oxide, G₀W₀ from r²SCAN missed the measured band gap by 0.15 eV on average, and was more often too wide."}, "notes": ["Excitons absorb light below this gap: by some tens of meV in a covalent semiconductor, by up to several tenths of an eV in an oxide, and by 1 to 4 eV where molecular ions or separate groups, such as NO₂⁻ or VO₄³⁻, hold them.", "The DFT code gives the quasiparticle levels, and our own scripts extrapolate them in plane waves and k-points and interpolate them onto a denser mesh of k-points.", "Coordinates of k are in the reciprocal axes of the conventional cell."], "values": {"band_gap_eV": 4.88, "gap_type": "indirect", "valence_top_at": "Γ", "conduction_bottom_at": "X", "least_direct_gap_eV": 7.61, "least_direct_gap_at": "near k = (0.1, 0.04, 0.01)", "numerical_error_eV": 0.06, "quasiparticle_weight_at_valence_top": 0.8, "quasiparticle_weight_at_conduction_bottom": 0.83, "gap_between_the_same_states_in_r²SCAN_eV": 3.59, "gap_between_the_same_states_with_bare_exchange_eV": 10.2}, "measured": ["Measured: band gap 5.5 eV."], "structure": {"cell": {"a": 4.869}, "sites": [["Be", "4a", 0, 0, 0], ["S", "4c", 0.25, 0.25, 0.25]], "relaxed_in": "r²SCAN", "starting_structure": "a measured one from the Crystallography Open Database"}, "ground_state": {"method": "r²SCAN", "program": "dft", "energy_above_hull_meV_per_atom": 0, "band_gap_eV": 3.59, "magnetic_order": "none"}, "notes_on_the_results": {"notes": ["On 216 k-points, with the screening and the empty bands cut off at 100 eV, G₀W₀'s gap is an unconverged 4.57 eV. Extrapolating the mesh, from 64 and 216 points, changes that by +0.03 eV. Extrapolating the basis, by runs with harder PAW files and cutoffs of up to 600 eV on a coarser mesh, changes it by +0.29 eV. The numerical error is about ±0.06 eV, mostly from the basis."]}, "run_times": {"this_property": ["G₀W₀@r²SCAN quasiparticle energies with their ground state, 6 runs (2 atoms): from 2 s (16 k-points, 70 bands, 100 eV screening cutoff) to 52 s (16 k-points, 968 bands, 600 eV screening cutoff) on 4 vCPUs, summing to 1.7 min.", "r²SCAN single point with band energies (2 atoms, 7×7×7 k-mesh, bands at 13 k-points): 1 s on 4 vCPUs (AMD EPYC).", "Together these used 7.0 vCPU-minutes."]}}